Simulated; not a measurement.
{"formula": "Ag2CuAsSe4", "space_group": "I-4", "property": "Bader charges", "method": {"name": "r²SCAN+rVV10, with Bader's analysis of the density", "program": "our DFT code", "known_error": "In our tests on over 100 crystals, our DFT code's and VASP's mean charges of an element differed by 0.01 e in the median, and by about 0.3 e at most, in perchlorates, where our DFT code's match a calculation with all the electrons."}, "notes": ["A Bader charge is not an oxidation state: in a salt it's usually smaller, and in an alloy it also counts how the atoms share the space.", "Our own script averages the atoms' charges, and gives any maximum of the density on a bond between two like atoms of a non-metal or metalloid to those atoms.", "Electrons between the atoms, as in an electride, count as an atom's unless the density has a maximum there.", "The remaining notes are on the crystal's structure and ground state.", "r²SCAN+rVV10 puts Cu's and Ag's filled d levels too high, so such a compound's gap is typically 0.6 to 1.1 eV too narrow, and can close."], "structure": {"cell": {"a": 5.952, "c": 10.804}, "sites": [["Ag", "2a", 0, 0, 0], ["Ag", "2c", 0, 0.5, 0.25], ["Cu", "2b", 0, 0, 0.5], ["As", "2d", 0, 0.5, 0.75], ["Se", "8g", 0.2141, 0.2526, 0.6219]], "relaxed_in": "r²SCAN+rVV10", "starting_structure": "a calculated one from the Alexandria database"}, "values": {"mean_charges_e": {"Ag": 0.34, "Cu": 0.44, "As": 0.62, "Se": -0.43}, "mean_basin_volumes_Å3": {"Ag": 22.9, "Cu": 14.8, "As": 18.9, "Se": 27.9}}, "ground_state": {"method": "r²SCAN+rVV10", "program": "our DFT code", "energy_above_hull_meV_per_atom": 34, "magnetic_order": "none"}, "run_times": {"this_property": ["Our DFT code, r²SCAN+rVV10 single point with Bader charges (8 atoms, 432 k-points): 38 s on 4 vCPUs (AMD EPYC)."]}}